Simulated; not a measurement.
{"formula": "YSc3Se6", "space_group": "P2_1/m", "property": "self-trapping of a carrier as a small polaron", "of": {"carrier": "hole"}, "method": {"name": "r²SCAN supercell at one k-point, searched from several distortions in PBEsol, with the carrier's self-interaction avoided by taking its energy from an orbital of the distorted, neutral cell and its forces from a run with a twentieth of it", "program": "VASP 6.6.1, with our DFT code for the permittivities", "known_error": "In 34 cases in oxides and halides, of which only three were free holes, it agreed with measurement on whether a carrier traps itself."}, "notes": ["Only a few of the crystal's bonds and sites were distorted, so a trap elsewhere isn't ruled out."], "values": {"trapping_energy_eV": 0.0}, "structure": {"cell": {"a": 11.561, "b": 3.909, "c": 11.381, "beta": 112.37}, "sites": [["Y", "2e", 0.0491, 0.25, 0.2056], ["Sc", "2e", 0.1662, 0.25, 0.5957], ["Sc", "2e", 0.437, 0.25, 0.338], ["Sc", "2e", 0.7058, 0.25, 0.9802], ["Se", "2e", 0.1064, 0.25, 0.9684], ["Se", "2e", 0.3923, 0.25, 0.5616], ["Se", "2e", 0.4534, 0.25, 0.113], ["Se", "2e", 0.7418, 0.25, 0.757], ["Se", "2e", 0.7911, 0.25, 0.2385], ["Se", "2e", 0.9264, 0.25, 0.5878]], "relaxed_in": "r²SCAN", "starting_structure": "a calculated one from the Alexandria database"}, "ground_state": {"method": "r²SCAN", "program": "our DFT code", "energy_above_hull_meV_per_atom": 38, "magnetic_order": "none"}, "notes_on_the_results": {"notes": ["The supercell has 60 atoms, and its images lie 11.4 Å apart. In that cell, at one mean-value k-point, away from Γ, VASP relaxed five starting distortions with PBEsol, in which none bound the hole, and then the likeliest of them with r²SCAN. In r²SCAN, at that k-point, the undistorted cell's highest filled orbital is 86% on Se and 9% on Sc, counting only what lies within spheres about the atoms.", "No self-trapped hole was found. From the likeliest starting structure it spread too far to count as localised in both functionals, even when the forces that it exerts on the atoms were artificially increased. So the trapping energy is given as 0. A large polaron, wider than the cell, isn't ruled out.", "A starting distortion around a single atom was calculated for Se, and for no other element. A lower state may have been missed, since the starting structures covered three of the six sites of Se.", "The remaining notes are on the crystal's structure and ground state.", "At its size, the gap in r²SCAN is typically 20 to 40% too narrow, by our tests, and can be under half the real one."]}, "run_times": {"this_property": ["Our DFT code, r²SCAN single point (20 atoms, 24 k-points): 44 s on 4 vCPUs (Intel Xeon).", "Our DFT code, r²SCAN DFPT Γ-point phonons, permittivity and Born charges with their ground state (20 atoms, 90 k-points, further k-points of its own for the field's response): 5.5 min on 16 vCPUs (AMD EPYC)."]}}